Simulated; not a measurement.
{"series": "Permittivity and gap: a (110) superlattice of perovskite BaTiO₃ and BaSnO₃, stress-free", "what_changes": "the number of planes of each", "about": "These values are gathered from the members' own records, and the series may have further members that aren't given here. A pair of members is compared in the methods that have both. The methods disagree on it if two put it in opposite orders, each by more than any stated margin, and it's otherwise too close to tell if one is within that margin. Signs are counted likewise. A percentage is null where the mean size is within the margin. Agreement between methods doesn't show that they're right.", "quantities": [{"quantity": "1000 over the mean static permittivity", "methods_and_checks": [{"for": ["BaTiO₃ alone"], "about": "DFT in VASP at 0 K, in small ordered cells, from structures that the learned potential PET-MAD proposed. Each functional has its own relaxations. A ferroelectric cell's permittivity is that of one frozen domain. So a dopant or strain that makes it more polar can lower it here, and yet raise it at room temperature, by bringing the Curie point nearer. No such permittivity has a check against measurements. Of the checks against measurements that bear on such cells, r²SCAN+rVV10 passed 2 and missed 2, as the members' records say."}, {"for": ["3 and 1", "1 and 1", "2 and 2"], "about": "DFT in VASP at 0 K, in small ordered cells, from structures that the learned potential PET-MAD proposed. Each functional has its own relaxations. A ferroelectric cell's permittivity is that of one frozen domain. So a dopant or strain that makes it more polar can lower it here, and yet raise it at room temperature, by bringing the Curie point nearer. No such permittivity has a check against measurements. Of the checks against measurements that bear on such cells, r²SCAN+rVV10 passed 2 and missed 2, as the members' records say. None was of a superlattice."}], "members": [{"member": "BaTiO₃ alone", "note": "By formal charges, its ions' shifts give a polarisation in µC/cm² of 23.4 in r²SCAN+rVV10, 22.7 in PBEsol and 17.7 in the LDA. Its own record lists a doubt.", "r²SCAN+rVV10": 20.5, "PBEsol": 17.9, "LDA": 11.2}, {"member": "3 and 1", "note": "By formal charges, its ions' shifts give a polarisation in µC/cm² of 17.6 in r²SCAN+rVV10, 17.9 in PBEsol and 15 in the LDA. Its own record lists a doubt.", "r²SCAN+rVV10": 11.0, "PBEsol": 11.0, "LDA": 15.0}, {"member": "1 and 1", "note": "By formal charges, its ions' shifts give a polarisation in µC/cm² of 13 in r²SCAN+rVV10, 13.7 in PBEsol and 12.2 in the LDA.", "r²SCAN+rVV10": 38.8, "PBEsol": 34.5, "LDA": 36.6}, {"member": "2 and 2", "note": "By formal charges, its ions' shifts give a polarisation in µC/cm² of 12.2 in r²SCAN+rVV10, 12.6 in PBEsol and 11.1 in the LDA. Its own record lists a doubt.", "r²SCAN+rVV10": 25.8, "PBEsol": 23.6, "LDA": 27.4}], "agreement": {"margin": 0.5, "all methods": {"on_each_member's_sign": {"agree": 4, "disagree": 0}, "on_each_pair's_order": {"agree": 5, "disagree": 1}}, "PBEsol against r²SCAN+rVV10": {"on_each_member's_sign": {"agree": 4, "disagree": 0}, "on_each_pair's_order": {"agree": 6, "disagree": 0}, "mean_difference": -2.27, "mean_absolute_difference_as_percent_of_the_mean_size": 9.5, "mean_absolute_difference_in_changes_between_members_as_percent_of_their_mean_size": 15.0}, "LDA against r²SCAN+rVV10": {"on_each_member's_sign": {"agree": 4, "disagree": 0}, "on_each_pair's_order": {"agree": 5, "disagree": 1}, "mean_difference": -1.47, "mean_absolute_difference_as_percent_of_the_mean_size": 17.8, "mean_absolute_difference_in_changes_between_members_as_percent_of_their_mean_size": 49.3}}}, {"quantity": "the gap, in eV", "methods_and_checks": [{"for": ["BaTiO₃ alone"], "about": "DFT in VASP at 0 K, in small ordered cells, from structures that the learned potential PET-MAD proposed. Each functional has its own relaxations, but for the hybrids and any G₀W₀, which are on the r²SCAN+rVV10 structures. Of the checks against measurements that bear on such cells, HSE06 passed 1 and missed none, as the members' records say."}, {"for": ["3 and 1", "1 and 1", "2 and 2"], "about": "DFT in VASP at 0 K, in small ordered cells, from structures that the learned potential PET-MAD proposed. Each functional has its own relaxations, but for the hybrids and any G₀W₀, which are on the r²SCAN+rVV10 structures. Of the checks against measurements that bear on such cells, HSE06 passed 1 and missed none, as the members' records say. None was of a superlattice."}], "members": [{"member": "BaTiO₃ alone", "note": "Its own record lists a doubt.", "r²SCAN+rVV10": 2.75, "PBEsol": 2.32, "LDA": 2.13, "HSE06": 3.87, "dielectric-dependent hybrid": 3.88, "G₀W₀": 4.3}, {"member": "3 and 1", "note": "Its own record lists a doubt.", "r²SCAN+rVV10": 2.67, "PBEsol": 2.29, "LDA": 2.31, "HSE06": 3.84, "dielectric-dependent hybrid": 3.93}, {"member": "1 and 1", "r²SCAN+rVV10": 3.13, "PBEsol": 2.58, "LDA": 2.81, "HSE06": 4.19, "dielectric-dependent hybrid": 4.41}, {"member": "2 and 2", "note": "Its own record lists a doubt.", "r²SCAN+rVV10": 2.77, "PBEsol": 2.25, "LDA": 2.41, "HSE06": 3.91, "dielectric-dependent hybrid": 4.08}], "agreement": {"margin": 0.02, "all methods": {"on_each_member's_sign": {"agree": 4, "disagree": 0}, "on_each_pair's_order": {"agree": 3, "disagree": 3}}, "PBEsol against r²SCAN+rVV10": {"on_each_member's_sign": {"agree": 4, "disagree": 0}, "on_each_pair's_order": {"agree": 4, "disagree": 1, "too_close_to_tell": 1}, "mean_difference": -0.47, "mean_absolute_difference_as_percent_of_the_mean_size": 16.6, "mean_absolute_difference_in_changes_between_members_as_percent_of_their_mean_size": 42.9}, "LDA against r²SCAN+rVV10": {"on_each_member's_sign": {"agree": 4, "disagree": 0}, "on_each_pair's_order": {"agree": 4, "disagree": 1, "too_close_to_tell": 1}, "mean_difference": -0.415, "mean_absolute_difference_as_percent_of_the_mean_size": 14.7, "mean_absolute_difference_in_changes_between_members_as_percent_of_their_mean_size": 64.3}, "HSE06 against r²SCAN+rVV10": {"on_each_member's_sign": {"agree": 4, "disagree": 0}, "on_each_pair's_order": {"agree": 5, "disagree": 0, "too_close_to_tell": 1}, "mean_difference": 1.12, "mean_absolute_difference_as_percent_of_the_mean_size": 39.7, "mean_absolute_difference_in_changes_between_members_as_percent_of_their_mean_size": 25.0}, "dielectric-dependent hybrid against r²SCAN+rVV10": {"on_each_member's_sign": {"agree": 4, "disagree": 0}, "on_each_pair's_order": {"agree": 4, "disagree": 1, "too_close_to_tell": 1}, "mean_difference": 1.25, "mean_absolute_difference_as_percent_of_the_mean_size": 44.0, "mean_absolute_difference_in_changes_between_members_as_percent_of_their_mean_size": 40.0}}}, {"quantity": "1000 over the static permittivity normal to the layers", "methods_and_checks": ["DFT in VASP at 0 K, in small ordered cells, from structures that the learned potential PET-MAD proposed. Each functional has its own relaxations. A ferroelectric cell's permittivity is that of one frozen domain. So a dopant or strain that makes it more polar can lower it here, and yet raise it at room temperature, by bringing the Curie point nearer. No such permittivity has a check against measurements. Of the checks against measurements that bear on such cells, r²SCAN+rVV10 passed 2 and missed 2, as the members' records say. None was of a superlattice."], "members": [{"member": "3 and 1", "note": "By formal charges, its ions' shifts give a polarisation in µC/cm² of 17.6 in r²SCAN+rVV10, 17.9 in PBEsol and 15 in the LDA. Its own record lists a doubt.", "r²SCAN+rVV10": 15.1, "PBEsol": 13.8, "LDA": 16.3}, {"member": "1 and 1", "note": "By formal charges, its ions' shifts give a polarisation in µC/cm² of 13 in r²SCAN+rVV10, 13.7 in PBEsol and 12.2 in the LDA.", "r²SCAN+rVV10": 34.4, "PBEsol": 30.7, "LDA": 33.5}, {"member": "2 and 2", "note": "By formal charges, its ions' shifts give a polarisation in µC/cm² of 12.2 in r²SCAN+rVV10, 12.6 in PBEsol and 11.1 in the LDA. Its own record lists a doubt.", "r²SCAN+rVV10": 31.4, "PBEsol": 27.6, "LDA": 30.5}], "agreement": {"margin": 0.5, "all methods": {"on_each_member's_sign": {"agree": 3, "disagree": 0}, "on_each_pair's_order": {"agree": 3, "disagree": 0}}, "PBEsol against r²SCAN+rVV10": {"on_each_member's_sign": {"agree": 3, "disagree": 0}, "on_each_pair's_order": {"agree": 3, "disagree": 0}, "mean_difference": -2.93, "mean_absolute_difference_as_percent_of_the_mean_size": 10.9, "mean_absolute_difference_in_changes_between_members_as_percent_of_their_mean_size": 13.0}, "LDA against r²SCAN+rVV10": {"on_each_member's_sign": {"agree": 3, "disagree": 0}, "on_each_pair's_order": {"agree": 3, "disagree": 0}, "mean_difference": -0.2, "mean_absolute_difference_as_percent_of_the_mean_size": 3.7, "mean_absolute_difference_in_changes_between_members_as_percent_of_their_mean_size": 10.9}}}, {"quantity": "the permittivity between fields of ±1 MV/cm normal to the layers", "methods_and_checks": ["DFT in VASP at 0 K, in small ordered cells, from structures that the learned potential PET-MAD proposed. Each functional has its own relaxations. Of the checks against measurements that bear on such cells, r²SCAN+rVV10 passed none and missed 1, as the members' records say. None was of a superlattice."], "members": [{"member": "3 and 1", "note": "Its own record lists a doubt.", "r²SCAN+rVV10": 64.6, "PBEsol": 70.8, "LDA": 60.5}, {"member": "1 and 1", "r²SCAN+rVV10": 29.0, "PBEsol": 32.5, "LDA": 29.8}, {"member": "2 and 2", "note": "Its own record lists a doubt.", "r²SCAN+rVV10": 31.9, "PBEsol": 36.2, "LDA": 32.7}], "agreement": {"margin": 1.8, "all methods": {"on_each_member's_sign": {"agree": 3, "disagree": 0}, "on_each_pair's_order": {"agree": 3, "disagree": 0}}, "PBEsol against r²SCAN+rVV10": {"on_each_member's_sign": {"agree": 3, "disagree": 0}, "on_each_pair's_order": {"agree": 3, "disagree": 0}, "mean_difference": 4.67, "mean_absolute_difference_as_percent_of_the_mean_size": 11.2, "mean_absolute_difference_in_changes_between_members_as_percent_of_their_mean_size": 7.6}, "LDA against r²SCAN+rVV10": {"on_each_member's_sign": {"agree": 3, "disagree": 0}, "on_each_pair's_order": {"agree": 3, "disagree": 0}, "mean_difference": -0.833, "mean_absolute_difference_as_percent_of_the_mean_size": 4.5, "mean_absolute_difference_in_changes_between_members_as_percent_of_their_mean_size": 13.8}}}]}